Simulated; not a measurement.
{"formula": "Ca3Pt6Al2", "space_group": "Im-3m", "property": "plasma frequency and Fermi velocity", "method": {"name": "r²SCAN", "program": "The DFT code and BoltzTraP2 26.3.1", "known_error": "In our tests on 28 metals, its plasma frequencies missed the measured ones by 13% in the median and were mostly too high, most of all in the magnets Fe and FeSn, at 1.7 and 2.6 times the measured."}, "notes": ["BoltzTraP2 interpolated the bands from 328 irreducible k-points. The sums over the Fermi surface are at 300 K, without spin–orbit coupling. The plasma frequency is Drude's, unscreened. All electrons are taken to have one mean free path λ, which isn't calculated. Correlations that make electrons heavier are left out.", "These are the figures of the magnetic order that is given, and can change much with that order."], "caution": "The crystal's structure or ground state is in some doubt; see the notes after the results.", "values": {"plasma_frequency_eV": 3.75, "rms_fermi_velocity_1e5_m_per_s": 5.51, "resistivity_times_mean_free_path_1e-16_ohm_m2": 20.4, "spin_polarisation_of_current_percent": 7}, "structure": {"cell": {"a": 9.49}, "sites": [["Ca", "12e", 0.3036, 0, 0], ["Pt", "24h", 0, 0.3198, 0.3198], ["Al", "8c", 0.25, 0.25, 0.25]], "relaxed_in": "r²SCAN", "starting_structure": "a calculated one from the Alexandria database"}, "ground_state": {"method": "r²SCAN", "program": "dft", "energy_above_hull_meV_per_atom": 45, "magnetic_order": "ferromagnetic"}, "notes_on_the_results": {"notes": ["The mean plasma frequency is 2.74 eV for the majority spin and 2.56 eV for the minority spin, which add in squares. In these sums the two spins have 0.17 and 0.18 states per eV and atom, with root-mean-square velocities of 5.80 and 5.23 × 10⁵ m/s. With one relaxation time, the current's spin polarisation is 7%, in favour of the majority spin.", "The remaining notes are on the crystal's structure and ground state.", "DFT often gives a metal weak moments that the real one lacks, so this one's may not be real."]}, "run_times": {"this_property": ["r²SCAN single point with band energies, 10 runs (22 atoms, 6×6×6 k-mesh, spin-polarised): from 24 s (bands at 16 k-points) to 3.1 min (bands at 320 k-points) on 16 vCPUs, summing to 17 min.", "BoltzTraP2, band interpolation and Boltzmann transport, 5 runs (22 atoms, 14 bands): from 6 s (56 irreducible k-points) to 11 s (328 irreducible k-points) on 4 vCPUs (AMD EPYC), summing to 39 s.", "Together these used 4.6 vCPU-hours."]}}